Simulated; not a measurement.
{"formula": "CaLaAu2", "space_group": "Fm-3m", "property": "plasma frequency and Fermi velocity", "method": {"name": "r²SCAN", "program": "The DFT code and BoltzTraP2 26.3.1", "known_error": "In our tests on 28 metals, its plasma frequencies missed the measured ones by 13% in the median and were mostly too high, most of all in the magnets Fe and FeSn, at 1.7 and 2.6 times the measured."}, "notes": ["BoltzTraP2 interpolated the bands from 195 irreducible k-points. The sums over the Fermi surface are at 300 K, without spin–orbit coupling. The plasma frequency is Drude's, unscreened. All electrons are taken to have one mean free path λ, which isn't calculated. Correlations that make electrons heavier are left out."], "values": {"plasma_frequency_eV": 5.17, "rms_fermi_velocity_1e5_m_per_s": 6.15, "resistivity_times_mean_free_path_1e-16_ohm_m2": 11.7}, "structure": {"cell": {"a": 7.388}, "sites": [["Ca", "4a", 0, 0, 0], ["La", "4b", 0.5, 0.5, 0.5], ["Au", "8c", 0.25, 0.25, 0.25]], "relaxed_in": "r²SCAN", "starting_structure": "a calculated one from the Alexandria database"}, "ground_state": {"method": "r²SCAN", "program": "dft", "energy_above_hull_meV_per_atom": 17, "magnetic_order": "none"}, "notes_on_the_results": {"notes": ["On their own k-mesh, these sums have 0.68 states per eV and atom at the Fermi level.", "The remaining notes are on the crystal's structure and ground state.", "The crystal lies 17 meV per atom above another structure of this formula, one built by analogy with a form of LaEuAu₂, in space group P2_1/m."]}, "run_times": {"this_property": ["r²SCAN single point with band energies, 5 runs (4 atoms, 432 k-points): from 7 s (bands at 35 k-points) to 19 s (bands at 320 k-points) on 4 vCPUs (AMD EPYC), summing to 72 s.", "BoltzTraP2, band interpolation and Boltzmann transport, 3 runs (4 atoms, 3 bands): from 6 s (84 irreducible k-points) to 13 s (195 irreducible k-points) on 4 vCPUs (Intel Xeon), summing to 26 s.", "Together these used 6.5 vCPU-minutes."]}}